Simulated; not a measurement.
{"formula": "Cu3NbTe4", "space_group": "P-43m", "property": "phonon spectrum", "method": {"name": "harmonic phonons by finite displacements in r²SCAN+rVV10", "program": "The DFT code for the forces and phonopy 4.13 for the interpolation, with our own scripts for the force constants and sums", "known_error": "In our tests of r²SCAN on insulators without moments, the highest optical frequency at Γ, without any longitudinal shift, was typically 1.3% from the measured one (91 crystals) and the entropy at 298 K 1.2% (62), with nine in ten within about 6 and 4%, but one soft polar mode was 30% too low."}, "notes": ["The force constants are from frozen waves at 5 distinct wavevectors, on a superlattice that is at least 16 Å across.", "The LO–TO splitting is from Born charges and ε∞ found by perturbation theory with r²SCAN.", "The optical frequencies at Γ are without the shift of the longitudinal modes.", "The sums over the modes are given whether or not the crystal survives to each temperature, and leave out anharmonicity and thermal expansion.", "An instability between the calculated wavevectors could be missed, as could a weak one to a uniform strain.", "The Debye temperature is that of a Debye spectrum with the same mean frequency, and can lie far from the usual one, which rests on the sound waves.", "The dispersion's lines are in the reciprocal axes of the conventional cell, and run from Γ up to the wave that doubles the primitive cell. A point with * is interpolated, which is least sure for the lowest branches, and can make a real mode imaginary. At ζ = 0 the longitudinal modes have their shift for that direction.", "The values leave out spin–orbit coupling.", "The remaining notes are on the crystal's structure and ground state.", "r²SCAN+rVV10 puts Cu's and Ag's filled d levels too high, so such a compound's gap is typically 0.6 to 1.1 eV too narrow, and can close."], "structure": {"cell": {"a": 5.906}, "sites": [["Cu", "3c", 0, 0.5, 0.5], ["Nb", "1b", 0.5, 0.5, 0.5], ["Te", "4e", 0.2408, 0.2408, 0.2408]], "relaxed_in": "r²SCAN+rVV10", "starting_structure": "a calculated one from the Materials Project"}, "values": {"has_imaginary_modes": false, "highest_frequency_cm-1": 269, "optical_frequencies_at_gamma_cm-1": [65, 65, 65, 102, 102, 102, 134, 134, 144, 144, 144, 167, 167, 167, 173, 173, 173, 178, 264, 264, 264], "highest_longitudinal_frequency_at_gamma_cm-1": 266, "frequencies_at_zone_boundary_cm-1": {"R": [38, 38, 38, 72, 72, 72, 79, 79, 128, 128, 128, 141, 159, 159, 159, 169, 169, 173, 173, 173, 193, 269, 269, 269], "M": [38, 60, 60, 60, 74, 74, 81, 107, 107, 118, 118, 145, 150, 161, 161, 167, 170, 171, 172, 172, 188, 264, 264, 268], "X": [39, 39, 61, 61, 67, 75, 101, 101, 101, 118, 127, 143, 143, 158, 165, 169, 169, 169, 171, 171, 186, 263, 264, 264]}, "dispersion_cm-1": {"(ζ, 0, 0)": {"ζ = 0": [0, 0, 0, 65, 65, 65, 102, 102, 103, 134, 134, 144, 144, 144, 167, 167, 167, 173, 173, 173, 178, 264, 264, 266], "ζ = 1/8*": [14, 14, 23, 65, 65, 67, 102, 102, 104, 129, 133, 144, 144, 148, 167, 167, 167, 171, 173, 173, 180, 264, 264, 265], "ζ = 1/4*": [26, 26, 44, 64, 64, 70, 101, 101, 105, 123, 131, 144, 144, 154, 168, 168, 168, 168, 172, 172, 182, 264, 264, 264], "ζ = 3/8*": [35, 35, 60, 62, 62, 74, 101, 101, 103, 119, 128, 143, 143, 157, 166, 168, 168, 169, 171, 171, 185, 263, 264, 264], "ζ = 1/2": [39, 39, 61, 61, 67, 75, 101, 101, 101, 118, 127, 143, 143, 158, 165, 169, 169, 169, 171, 171, 186, 263, 264, 264]}, "(ζ, ζ, 0)": {"ζ = 0": [0, 0, 0, 65, 65, 65, 102, 102, 103, 134, 134, 144, 144, 144, 167, 167, 167, 173, 173, 173, 178, 264, 264, 266], "ζ = 1/8*": [19, 20, 32, 64, 65, 68, 101, 102, 105, 128, 130, 144, 146, 149, 167, 167, 168, 169, 173, 173, 181, 264, 264, 265], "ζ = 1/4*": [35, 38, 55, 61, 66, 71, 97, 102, 107, 120, 124, 144, 149, 155, 165, 168, 168, 169, 172, 172, 184, 263, 265, 266], "ζ = 3/8*": [41, 52, 59, 62, 69, 74, 89, 104, 108, 118, 120, 145, 150, 159, 162, 167, 170, 171, 172, 172, 187, 263, 264, 267], "ζ = 1/2": [38, 60, 60, 60, 74, 74, 81, 107, 107, 118, 118, 145, 150, 161, 161, 167, 170, 171, 172, 172, 188, 264, 264, 268]}, "(ζ, ζ, ζ)": {"ζ = 0": [0, 0, 0, 65, 65, 65, 102, 102, 103, 134, 134, 144, 144, 144, 167, 167, 167, 173, 173, 173, 178, 264, 264, 266], "ζ = 1/8*": [23, 23, 39, 63, 67, 67, 101, 101, 105, 127, 127, 144, 149, 149, 167, 167, 168, 168, 173, 173, 182, 264, 264, 266], "ζ = 1/4": [40, 40, 55, 66, 68, 68, 96, 96, 111, 122, 122, 143, 154, 154, 163, 168, 168, 170, 172, 172, 186, 265, 265, 267], "ζ = 3/8*": [43, 43, 44, 69, 69, 73, 85, 85, 121, 125, 125, 142, 158, 158, 160, 169, 169, 172, 173, 173, 191, 267, 267, 268], "ζ = 1/2": [38, 38, 38, 72, 72, 72, 79, 79, 128, 128, 128, 141, 159, 159, 159, 169, 169, 173, 173, 173, 193, 269, 269, 269]}}, "density_of_states": {"bin_width_cm-1": 20, "percent_of_modes": [0, 3, 10, 12, 5, 9, 6, 12, 25, 4, 0, 0, 0, 12]}, "mean_frequency_cm-1": 139, "mean_frequency_by_element_cm-1": {"Cu": 139, "Nb": 209, "Te": 121}, "debye_temperature_of_the_mean_frequency_K": 266, "widest_gap_cm-1": 70, "branch_groups": [{"branches": 11, "range_cm-1": [0, 134], "kinetic_energy_percent": {"Te": 70, "Cu": 23}}, {"branches": 10, "range_cm-1": [141, 193], "kinetic_energy_percent": {"Cu": 63, "Te": 34}}, {"branches": 3, "range_cm-1": [263, 269], "kinetic_energy_percent": {"Nb": 66, "Te": 30}}], "zero_point_energy_meV_per_atom": 25.8, "vibrational_free_energy_meV_per_atom": {"50 K": 25, "100 K": 19, "200 K": -4, "298 K": -40, "600 K": -191, "1000 K": -451}, "vibrational_entropy_J_per_K_mol_atoms": {"50 K": 5.7, "100 K": 15.3, "200 K": 29.6, "298 K": 38.9, "600 K": 55.9, "1000 K": 68.5}, "isochoric_heat_capacity_J_per_K_mol_atoms": {"50 K": 9.6, "100 K": 17.8, "200 K": 22.7, "298 K": 23.9, "600 K": 24.7, "1000 K": 24.8}, "isochoric_specific_heat_at_298_K_J_per_g_K": 0.24, "mean_on_site_force_constant_N_per_m": {"Cu": 81, "Nb": 276, "Te": 138}, "rms_displacement_along_one_axis_at_298_K_Å": {"Cu": 0.115, "Nb": 0.083, "Te": 0.101}, "rms_displacement_along_one_axis_at_0_K_Å": {"Cu": 0.049, "Nb": 0.035, "Te": 0.038}}, "ground_state": {"method": "r²SCAN+rVV10", "program": "dft", "energy_above_hull_meV_per_atom": 0, "magnetic_order": "none"}, "notes_on_the_results": {"notes": ["The zone's boundary is listed only where a wave doubles the cell. The softest mode there has 66% of its kinetic energy on Te and 34% on Cu. Cu moves furthest."]}, "run_times": {"this_property": ["r²SCAN+rVV10 single point (8 atoms, 128 k-points): 15 s on 4 vCPUs (AMD EPYC).", "r²SCAN+rVV10 single point, 21 runs: from 11 s (8 atoms, 128 k-points) to 60 s (32 atoms, 32 k-points) on 16 vCPUs, summing to 9.6 min.", "r²SCAN DFPT permittivity and Born charges with their ground state (8 atoms, 5×5×5 k-mesh, further k-points of its own for the field's response): 46 s on 4 vCPUs (AMD EPYC).", "phonopy, phonon spectrum and thermal properties from given force constants (8 atoms): 2 s on 4 vCPUs (AMD EPYC).", "phonopy, phonon density of states from given force constants (8 atoms): 2 s on 4 vCPUs (AMD EPYC).", "phonopy, phonon dispersion from given force constants (8 atoms): 2 s on 4 vCPUs (AMD EPYC).", "Together these used 2.6 vCPU-hours."]}}